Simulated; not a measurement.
{"material": "amorphous SiO₂/largely crystalline HfO₂ with an oxide layer of 75% Dy and 25% Ba", "family": "dipole layers between amorphous silica and largely crystalline hafnia", "design": {"dopant": "Dy", "codopant": "Ba", "share": 25}, "added_cations_1e14_per_cm2": {"Ba": 1.81, "Dy": 5.44}, "method": "Learned potentials made this structure. NEP89 quenched the two films, and PET-MAD relaxed them, and then, with every mass set to 25 u, melted the middle of the stack at 5000 K, held it at 3200 K for 4.5 ps, cooled it to 1400 K in 9 ps and then to 100 K, and relaxed it. r²SCAN in our DFT code at 500 eV (PAW, Γ point, dipole correction) then relaxed it for up to 12 steps, towards 0.12 eV/Å. Atoms tagged 0 stayed where the potentials put them, and those tagged 2 moved as one body. The undoped stacks' and crystalline oxides' values were calculated beforehand in our DFT code, with the same PAW files. A threshold shift is the vacuum step of a blank, which is the same stack with a layer of HfO₂, less this stack's. The learned potential is poor for open 4f shells, so it melted Y in place of Dy, and only the DFT relaxation tells the two apart. There Dy is trivalent, with its 4f electrons held in the core, so their levels are left out of the gap.", "check_against_measurements": "This method missed its check: for six elements, differences between mean shifts were 0.32 V off, where 0.25 was allowed and predicting no change gives 0.44. That supports a large change's direction, and not its size. The other quantities are unchecked. No measured shift was compared for Ba. Measured with Dy alone, in other stacks: about −0.25 V from a 1 nm cap, of which an unknown share reached the interface (Van Elshocht et al., Journal of Vacuum Science and Technology B 27, 209, 2009).", "limits": "There is no silicon channel, gate metal or fixed charge, and the layer was put at the interface by hand. The potentials have no explicit long-range electrostatics. PET-MAD's energies favour large dipoles more than r²SCAN's do, so it probably exaggerates differences between layers. The slab's free faces can set its gap. The melt's height is fixed by an assumed volume for each oxide, which the added thickness mostly repeats.", "note": "This is one small glass. Its step scatters from glass to glass by 0.6 to 1.2 V, depending on the layer, so only the mean of many is a prediction. A state's shares are as our DFT code divides it among the atoms, and another division would give other shares.", "caution": "Some of these results are doubtful; see the notes after them.", "zero_of_the_shifts": "The blank only adds HfO₂ to HfO₂, which should shift nothing, yet its vacuum step lies 0.26 ± 0.05 V from that of the stack with no layer, for an unknown cause. So the zero of these shifts is unsure by about that much, and those from the blank were mostly more negative than the measured ones.", "threshold_shift_of_all_cells_V": {"mean": -0.667, "standard_error": 0.075, "cells": 128, "mean_from_the_stack_with_no_layer": -0.402}, "r2SCAN": {"vacuum_step_hafnia_less_silica_eV": -0.505, "slab_gap_eV": 4.31, "highest_filled_state_shares": {"Si": 0.0, "O": 0.94, "Hf": 0.01, "Dy": 0.04, "Ba": 0.0}, "lowest_empty_state_shares": {"Si": 0.0, "O": 0.39, "Hf": 0.61, "Dy": 0.0, "Ba": 0.0}, "threshold_shift_V": -1.111, "largest_force_left_eV_per_angstrom": 0.119, "dopants": {"Ba": {"effective_coordination_number": 5.47, "oxygen_bond_angstrom": 2.732, "share_of_its_oxygens_on_Si": 0.71, "share_of_its_oxygens_on_Hf": 0.21}, "Dy": {"effective_coordination_number": 4.95, "oxygen_bond_angstrom": 2.218, "share_of_its_oxygens_on_Si": 0.5, "share_of_its_oxygens_on_Hf": 0.4}}, "Si_O_Si_bridges": 43, "oxygens_on_one_Si": 10, "O_O_bonds": 0}, "structure_from_the_learned_potentials": {"cell_angstrom": [10.5, 10.5, 29.0], "elements": "Si O Si O O O O O O Si O O O O Si Si O Si O Si O O O O Si O Si Si O O Si O O Si Si Si O O O Si O Si O O O Si Si Si Si O O O O O O O O O O O Si Si O O Si O O Si O O O O Hf O O O O O O O O O O O Hf Hf Hf O Hf O O O O O Hf Hf O O Hf O Hf O O O Hf O O O O Hf Hf O O Hf O O O O Hf Hf O O Hf Hf O O Hf O O Hf O O O Hf Hf O O O Hf O Hf O Hf O O O Dy O O Dy Dy O Dy O Ba O Ba O O O O Dy Dy", "tags": "1110101011001010111000011000011000001001101011011110011011100010000111001111212221121112122211122121222212112221222121112112111221111221122122221111111111111111111", "positions_angstrom": [[4.93, 9.16, 13.932], [1.703, 1.941, 10.73], [2.619, 8.788, 11.604], [9.895, 1.526, 6.14], [7.871, 1.688, 11.549], [2.95, 8.216, 5.418], [6.127, 9.998, 13.22], [3.954, 6.67, 8.843], [7.64, 3.889, 10.148], [1.807, 1.095, 12.177], [7.539, 0.433, 5.372], [5.524, 9.154, 5.343], [1.779, 7.415, 11.588], [8.316, 4.594, 7.784], [8.821, 0.426, 11.099], [4.426, 3.384, 8.666], [0.827, 1.287, 13.474], [7.187, 4.747, 8.871], [0.467, 5.122, 13.78], [0.412, 2.685, 6.683], [1.203, 8.597, 7.329], [1.874, 0.763, 8.308], [1.94, 2.366, 6.267], [7.063, 6.313, 9.15], [6.377, 6.91, 10.486], [10.326, 4.081, 6.118], [7.068, 9.426, 5.813], [8.041, 10.284, 8.413], [0.317, 2.795, 8.312], [5.384, 5.733, 11.072], [9.716, 5.284, 12.785], [9.375, 7.399, 7.364], [2.1, 6.208, 6.912], [9.219, 7.242, 5.746], [4.06, 9.236, 6.073], [2.875, 1.327, 7.118], [1.006, 5.244, 16.302], [3.12, 4.274, 8.338], [8.546, 5.795, 5.421], [7.711, 3.302, 11.636], [9.053, 10.053, 12.414], [1.636, 7.568, 6.14], [5.599, 8.265, 9.948], [5.764, 4.244, 8.313], [6.224, 3.496, 12.305], [4.879, 4.298, 11.68], [8.265, 1.59, 6.249], [4.247, 8.231, 9.079], [0.681, 6.822, 10.536], [4.529, 3.249, 10.33], [7.773, 10.202, 9.999], [0.289, 7.352, 5.213], [3.415, 0.221, 6.074], [10.111, 5.953, 11.339], [3.242, 9.028, 10.085], [9.588, 9.929, 8.077], [3.787, 4.457, 12.807], [3.797, 8.795, 12.727], [10.037, 0.941, 10.13], [7.849, 1.303, 7.827], [10.303, 8.498, 8.127], [2.657, 5.803, 8.387], [1.47, 5.907, 9.462], [7.112, 9.356, 7.445], [8.732, 4.411, 6.24], [4.313, 8.902, 7.624], [8.168, 8.371, 5.212], [0.843, 1.607, 9.366], [1.592, 10.006, 11.773], [0.004, 8.034, 9.669], [4.19, 2.051, 7.763], [7.878, 3.098, 5.747], [4.352, 9.889, 18.434], [4.393, 0.77, 20.112], [0.766, 8.755, 19.871], [9.415, 8.388, 14.832], [0.833, 4.397, 23.787], [9.684, 8.96, 17.934], [4.335, 4.398, 23.787], [0.834, 9.647, 23.788], [9.586, 1.988, 21.778], [5.992, 5.778, 18.376], [6.69, 3.203, 17.802], [7.834, 9.646, 23.787], [8.029, 10.213, 17.999], [4.051, 4.919, 18.391], [6.043, 7.394, 19.64], [4.336, 9.646, 23.787], [2.492, 7.598, 19.717], [6.085, 9.963, 21.968], [6.083, 1.99, 21.778], [9.586, 9.963, 21.967], [9.591, 6.302, 18.049], [7.691, 8.627, 19.462], [0.815, 5.114, 18.238], [2.584, 8.496, 23.358], [4.331, 7.206, 23.725], [0.787, 6.154, 20.111], [9.586, 3.246, 23.36], [7.758, 5.535, 16.395], [4.335, 5.831, 22.257], [7.837, 4.397, 23.788], [7.837, 7.204, 23.728], [4.336, 1.956, 23.734], [9.526, 7.619, 19.588], [2.584, 4.715, 21.969], [2.568, 8.923, 18.106], [2.826, 0.884, 18.028], [9.586, 4.71, 21.965], [6.085, 3.246, 23.361], [9.586, 8.495, 23.359], [7.867, 0.808, 20.011], [0.835, 7.204, 23.732], [4.336, 0.584, 22.262], [2.579, 7.242, 21.774], [4.242, 6.085, 20.137], [0.836, 1.956, 23.733], [7.972, 0.189, 16.054], [7.896, 4.794, 18.379], [0.874, 10.171, 18.192], [2.587, 1.994, 21.78], [4.352, 8.625, 19.991], [9.446, 2.179, 19.71], [2.585, 3.248, 23.362], [9.606, 0.975, 18.134], [0.897, 1.14, 19.985], [2.798, 2.058, 19.633], [6.086, 4.714, 21.97], [6.086, 7.239, 21.776], [6.212, 2.147, 19.519], [7.874, 6.134, 20.076], [7.791, 3.376, 20.021], [2.229, 3.715, 18.664], [7.836, 0.581, 22.26], [0.834, 5.833, 22.258], [4.248, 5.237, 16.362], [9.8, 3.749, 18.504], [7.835, 1.954, 23.73], [0.836, 0.583, 22.261], [4.26, 9.984, 15.156], [7.837, 5.83, 22.258], [9.588, 7.239, 21.776], [6.085, 8.496, 23.358], [2.586, 9.967, 21.97], [2.561, 6.275, 18.23], [8.625, 6.156, 13.604], [2.558, 0.871, 15.014], [5.616, 8.348, 17.752], [0.885, 10.488, 16.177], [2.613, 4.58, 14.757], [9.697, 6.337, 15.557], [7.457, 7.405, 11.487], [7.786, 8.276, 13.306], [8.973, 3.852, 12.442], [5.23, 0.636, 11.166], [3.294, 1.218, 12.778], [5.974, 1.99, 15.655], [5.707, 7.791, 14.395], [3.283, 2.73, 15.476], [4.517, 3.276, 19.546], [6.037, 0.601, 18.072], [5.879, 6.651, 16.261], [9.741, 10.465, 14.756]]}, "structure_after_r2SCAN": {"cell_angstrom": [10.5, 10.5, 29.0], "elements": "Si O Si O O O O O O Si O O O O Si Si O Si O Si O O O O Si O Si Si O O Si O O Si Si Si O O O Si O Si O O O Si Si Si Si O O O O O O O O O O O Si Si O O Si O O Si O O O O Hf O O O O O O O O O O O Hf Hf Hf O Hf O O O O O Hf Hf O O Hf O Hf O O O Hf O O O O Hf Hf O O Hf O O O O Hf Hf O O Hf Hf O O Hf O O Hf O O O Hf Hf O O O Hf O Hf O Hf O O O Dy O O Dy Dy O Dy O Ba O Ba O O O O Dy Dy", "tags": "1110101011001010111000011000011000001001101011011110011011100010000111001111212221121112122211122121222212112221222121112112111221111221122122221111111111111111111", "positions_angstrom": [[5.03, 9.342, 13.754], [1.768, 2.041, 10.649], [2.594, 8.865, 11.588], [9.895, 1.526, 6.14], [7.84, 1.814, 11.396], [2.95, 8.216, 5.418], [6.167, 10.158, 12.939], [3.954, 6.67, 8.843], [7.658, 4.106, 10.161], [1.929, 1.228, 12.097], [7.539, 0.433, 5.372], [5.524, 9.154, 5.343], [1.71, 7.511, 11.619], [8.316, 4.594, 7.784], [8.82, 0.559, 11.025], [4.426, 3.384, 8.666], [0.991, 1.528, 13.374], [7.164, 4.841, 8.826], [0.491, 5.228, 13.629], [0.412, 2.685, 6.683], [1.203, 8.597, 7.329], [1.874, 0.763, 8.308], [1.94, 2.366, 6.267], [7.006, 6.423, 8.973], [6.457, 7.014, 10.381], [10.326, 4.081, 6.118], [7.068, 9.426, 5.813], [8.041, 10.284, 8.413], [0.317, 2.795, 8.312], [5.512, 5.811, 10.992], [9.706, 5.35, 12.688], [9.375, 7.399, 7.364], [2.1, 6.208, 6.912], [9.219, 7.242, 5.746], [4.06, 9.236, 6.073], [2.875, 1.327, 7.118], [1.292, 5.576, 16.007], [3.12, 4.274, 8.338], [8.546, 5.795, 5.421], [7.704, 3.414, 11.594], [9.117, 10.236, 12.34], [1.636, 7.568, 6.14], [5.578, 8.339, 9.93], [5.764, 4.244, 8.313], [6.233, 3.612, 12.298], [4.934, 4.398, 11.578], [8.265, 1.59, 6.249], [4.223, 8.23, 9.076], [0.683, 6.859, 10.525], [4.579, 3.282, 10.309], [7.78, 10.245, 9.992], [0.289, 7.352, 5.213], [3.415, 0.221, 6.074], [10.093, 5.929, 11.21], [3.184, 9.014, 10.044], [9.588, 9.929, 8.077], [3.757, 4.636, 12.578], [3.791, 8.889, 12.687], [10.063, 1.004, 10.088], [7.849, 1.303, 7.827], [10.303, 8.498, 8.127], [2.657, 5.803, 8.387], [1.498, 5.954, 9.47], [7.112, 9.356, 7.445], [8.732, 4.411, 6.24], [4.313, 8.902, 7.624], [8.168, 8.371, 5.212], [0.872, 1.642, 9.348], [1.628, 10.137, 11.734], [0.012, 8.074, 9.669], [4.19, 2.051, 7.763], [7.878, 3.098, 5.747], [4.635, 10.137, 17.962], [4.659, 1.038, 19.688], [1.039, 9.029, 19.498], [9.566, 8.556, 14.557], [1.118, 4.712, 23.388], [9.928, 9.219, 17.581], [4.619, 4.712, 23.388], [1.118, 9.961, 23.388], [9.87, 2.302, 21.379], [6.268, 6.017, 18.036], [6.965, 3.443, 17.437], [8.119, 9.96, 23.388], [8.273, 10.472, 17.656], [4.317, 5.182, 18.053], [6.319, 7.674, 19.247], [4.62, 9.96, 23.388], [2.79, 7.892, 19.328], [6.37, 10.278, 21.568], [6.367, 2.305, 21.379], [9.87, 10.277, 21.568], [9.854, 6.564, 17.696], [7.952, 8.909, 19.109], [1.09, 5.395, 17.923], [2.868, 8.81, 22.959], [4.616, 7.52, 23.326], [1.067, 6.452, 19.735], [9.87, 3.561, 22.961], [8.032, 5.692, 16.09], [4.62, 6.145, 21.858], [8.121, 4.711, 23.389], [8.121, 7.519, 23.329], [4.62, 2.271, 23.335], [9.788, 7.895, 19.219], [2.869, 5.03, 21.57], [2.83, 9.199, 17.728], [3.096, 1.166, 17.57], [9.87, 5.025, 21.566], [6.37, 3.56, 22.962], [9.87, 8.81, 22.959], [8.142, 1.082, 19.614], [1.119, 7.519, 23.332], [4.621, 0.898, 21.863], [2.863, 7.556, 21.374], [4.519, 6.383, 19.756], [1.12, 2.27, 23.334], [8.175, 0.412, 15.703], [8.178, 5.034, 18.055], [1.116, 10.411, 17.87], [2.871, 2.308, 21.38], [4.65, 8.918, 19.554], [9.724, 2.439, 19.31], [2.869, 3.562, 22.963], [9.864, 1.242, 17.726], [1.174, 1.41, 19.587], [3.078, 2.308, 19.213], [6.37, 5.028, 21.57], [6.37, 7.553, 21.376], [6.474, 2.401, 19.132], [8.16, 6.423, 19.701], [8.064, 3.633, 19.65], [2.5, 3.986, 18.298], [8.12, 0.895, 21.861], [1.119, 6.147, 21.858], [4.51, 5.457, 16.024], [10.088, 4.014, 18.14], [8.119, 2.269, 23.33], [1.121, 0.898, 21.862], [4.474, 10.179, 15.028], [8.121, 6.144, 21.859], [9.872, 7.553, 21.376], [6.369, 8.81, 22.958], [2.87, 10.282, 21.571], [2.847, 6.553, 17.867], [8.65, 6.306, 13.442], [2.798, 1.11, 14.902], [5.924, 8.574, 17.344], [1.132, 10.609, 15.872], [2.802, 4.806, 14.552], [9.924, 6.56, 15.298], [7.618, 7.541, 11.268], [7.89, 8.448, 13.119], [8.95, 3.897, 12.462], [5.228, 0.656, 10.909], [3.443, 1.297, 12.627], [6.261, 2.264, 15.276], [5.847, 7.981, 14.135], [3.547, 2.994, 15.239], [4.785, 3.536, 19.163], [6.305, 0.859, 17.682], [6.175, 6.8, 15.925], [9.964, 10.629, 14.519]]}, "notes_on_the_results": {"known_limit": "Where our DFT code holds a lanthanide's 4f shell in the core, it uses pslibrary's PAW files with an added f projector. That projector was set by agreement with VASP, so a repeat in VASP isn't wholly independent. "}, "run_times": ["melt and quench of 2 cells with the learned potential PET-MAD, 64 runs (163 atoms): 2,041 to 4,757 s each on 4 vCPUs (AMD EPYC, Intel Xeon).", "r²SCAN relaxation in our DFT code, 128 runs (163 atoms): 119 to 1,450 s each on 16 vCPUs (AMD EPYC, Intel Xeon).", "HSE06 single point in our DFT code, 4 runs (163 atoms): 458 to 1,595 s each on 16 vCPUs (AMD EPYC, Intel Xeon)."]}